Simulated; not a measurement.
{"formula": "Ba3In6Sn5", "space_group": "Pmmn", "property": "electric field gradients and quadrupole couplings", "method": {"name": "r²SCAN", "program": "dft", "known_error": "In our tests on 74 crystals, 83 quadrupole couplings of various elements lay typically 10% from the measured ones, and within 25% four times in five, though small ones can be far off."}, "notes": ["The gradients are for atoms at rest. Vzz is the tensor's principal value of largest size. A coupling is the size of eQVzz/h, for the isotope's tabulated quadrupole moment Q (Stone, IAEA, INDC(NDS)-0833, 2021). A site's number counts its element's sites in the structure's order.", "Spin–orbit coupling is left out, which can move the gradients at and beside In and Sn. In our tests it moved some heavy elements' by next to nothing, and Bi's in Bi₂Se₃ by over half.", "The remaining notes are on the crystal's structure and ground state.", "r²SCAN puts grey tin, the reference for Sn, about 0.1 eV per atom too far below white tin, the metal (against the real difference in Mehl et al., arXiv:2010.07168). So a metal's formation energy can be about 0.1 eV too high for each Sn atom, as our fit to measured intermetallics also finds, with a wide scatter. That changes its energy above the hull only where elemental Sn is a competing phase."], "caution": "The crystal's structure or ground state is in some doubt; see the notes after the results.", "structure": {"origin_choice": 2, "cell": {"a": 4.877, "b": 15.492, "c": 11.776}, "sites": [["Ba", "2a", 0.25, 0.25, 0.2479], ["Ba", "4e", 0.25, 0.5853, 0.2481], ["In", "2b", 0.25, 0.75, 0.0229], ["In", "2b", 0.25, 0.75, 0.5042], ["In", "4e", 0.25, 0.0893, 0.5063], ["In", "4e", 0.25, 0.5769, 0.8834], ["Sn", "2a", 0.25, 0.25, 0.65], ["Sn", "4e", 0.25, 0.1093, 0.9809], ["Sn", "4e", 0.25, 0.5801, 0.6353]], "relaxed_in": "r²SCAN", "starting_structure": "a calculated one from the Alexandria database"}, "values": {"sites": {"Ba1": {"Vzz_1e21_V_per_m2": -1.89, "asymmetry": 0.61, "isotope": "137Ba", "quadrupole_coupling_size_MHz": 10.8, "highest_NQR_line_MHz": 5.72}, "Ba2": {"Vzz_1e21_V_per_m2": 2.51, "asymmetry": 0.4, "isotope": "137Ba", "quadrupole_coupling_size_MHz": 14.3, "highest_NQR_line_MHz": 7.37}, "In1": {"Vzz_1e21_V_per_m2": -10.8, "asymmetry": 0.06, "Vzz_axis": "along c", "isotope": "115In", "quadrupole_coupling_size_MHz": 201, "highest_NQR_line_MHz": 33.5}, "In2": {"Vzz_1e21_V_per_m2": 7.01, "asymmetry": 0.76, "Vzz_axis": "along b", "isotope": "115In", "quadrupole_coupling_size_MHz": 131, "highest_NQR_line_MHz": 20.7}, "In3": {"Vzz_1e21_V_per_m2": -5.75, "asymmetry": 0.5, "Vzz_axis": "at 56° to its shortest bond (to Sn)", "isotope": "115In", "quadrupole_coupling_size_MHz": 107, "highest_NQR_line_MHz": 17.5}, "In4": {"Vzz_1e21_V_per_m2": -3.08, "asymmetry": 0.74, "Vzz_axis": "along a", "isotope": "115In", "quadrupole_coupling_size_MHz": 57.5, "highest_NQR_line_MHz": 9.15}, "Sn1": {"Vzz_1e21_V_per_m2": -2.77, "asymmetry": 0.38}, "Sn2": {"Vzz_1e21_V_per_m2": -10.6, "asymmetry": 0.79}, "Sn3": {"Vzz_1e21_V_per_m2": -3.76, "asymmetry": 0.36}}}, "ground_state": {"method": "r²SCAN", "program": "dft", "energy_above_hull_meV_per_atom": 49, "magnetic_order": "none"}, "notes_on_the_results": {"notes": ["By Löwdin's projections, In1's p orbital along the axis of Vzz holds 0.77 electrons, and the two across it 0.56 each on average; In2's p orbital along the axis of Vzz holds 0.55 electrons, and the two across it 0.65 each on average; In3's p orbital along the axis of Vzz holds 0.70 electrons, and the two across it 0.59 each on average. These counts move charge from anions to cations, so they compare only between sites with like neighbours, and to about 0.03 electron. In our tests such counts followed large changes of a gradient, but not always those of about 10%.", "At Ba1, Ba2, Sn1, Sn2 and Sn3, a coarser mesh of k-points may change the gradient by up to a quarter, or by 0.04 × 10²¹ V/m² where it is small.", "The remaining notes are on the crystal's structure and ground state.", "The crystal's relaxation moved far from the starting structure."]}, "run_times": {"this_property": ["r²SCAN single point with electric field gradients, 2 runs (28 atoms): 37 s (72 k-points) and 52 s (144 k-points) on 16 vCPUs (Intel Xeon).", "r²SCAN single point (28 atoms, 120 k-points): 1.9 min on 16 vCPUs (Intel Xeon).", "Together these used 55 vCPU-minutes."]}}